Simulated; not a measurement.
{"formula": "LiCaMnF6", "space_group": "C2/c", "property": "electric field gradients and quadrupole couplings", "method": {"name": "r²SCAN+U (U = 1.7 eV on Mn)", "program": "dft", "known_error": "In our tests on 74 crystals, none a known magnet or with a U, 83 quadrupole couplings lay typically 10% from the measured ones, but small ones can be far off, and in four salts with nearly degenerate d orbitals Fe's Mössbauer splittings were mostly 1.6 to 3 times too large."}, "notes": ["The gradients are for atoms at rest. Vzz is the tensor's principal value of largest size. A coupling is the size of eQVzz/h, for the isotope's tabulated quadrupole moment Q (Stone, IAEA, INDC(NDS)-0833, 2021). A site's number counts its element's sites in the structure's order.", "The gradients are those of the magnetic state, whose order, uneven filling of the orbitals or slight distortion can give a site a gradient or an asymmetry that the structure's symmetry forbids. Where it makes a site's atoms differ, the largest is given. An NQR line leaves out the hyperfine field of that order, which would split it.", "The remaining notes are on the crystal's structure and ground state.", "In our tests on five chlorides and bromides, the gap in r²SCAN with a U was up to 1.5 eV too narrow. We have tested no fluoride, whose gap may be several eV too narrow.", "r²SCAN+U can choose the wrong magnetic order, or give one to a crystal that really has none.", "With a U, an order of the d orbitals can distort a crystal far more than it really does."], "caution": "The crystal's structure or ground state is in some doubt; see the notes after the results.", "values": {"sites": {"Li": {"Vzz_1e21_V_per_m2": -0.082, "asymmetry": 0.31, "isotope": "7Li", "quadrupole_coupling_size_MHz": 0.079, "highest_NQR_line_MHz": 0.04}, "Ca": {"Vzz_1e21_V_per_m2": 2.24, "asymmetry": 0.48, "isotope": "43Ca", "quadrupole_coupling_size_MHz": 2.21, "highest_NQR_line_MHz": 0.463}, "Mn": {"Vzz_1e21_V_per_m2": 10.9, "asymmetry": 0.0, "Vzz_axis": "towards a neighbouring F", "isotope": "55Mn", "quadrupole_coupling_size_MHz": 87.0, "highest_NQR_line_MHz": 26.1}, "F1": {"Vzz_1e21_V_per_m2": 6.0, "asymmetry": 0.51}, "F2": {"Vzz_1e21_V_per_m2": 6.09, "asymmetry": 0.44}, "F3": {"Vzz_1e21_V_per_m2": 10.5, "asymmetry": 0.27}}}, "structure": {"cell": {"a": 4.999, "b": 9.074, "c": 9.804, "beta": 91.43}, "sites": [["Li", "4e", 0, 0.3482, 0.25], ["Ca", "4a", 0, 0, 0], ["Mn", "4e", 0, 0.6714, 0.25], ["F", "8f", 0.1486, 0.4926, 0.6396], ["F", "8f", 0.1745, 0.1765, 0.6377], ["F", "8f", 0.1961, 0.177, 0.1416]], "relaxed_in": "r²SCAN+U (U = 1.7 eV on Mn)", "starting_structure": "a calculated one from the Open Quantum Materials Database"}, "ground_state": {"method": "r²SCAN+U", "program": "dft", "energy_above_hull_meV_per_atom": 23, "magnetic_order": "ferromagnetic", "kind_of_order_is_decided_in_this_method": false}, "notes_on_the_results": {"notes": ["By Löwdin's projections, Mn's d orbitals hold 4.86 electrons, and dxy + dx²−y² − (dxz + dyz)/2 − dz² is +0.58, with z along the axis of Vzz. These counts move charge from anions to cations, so they compare only between sites with like neighbours, and to about 0.03 electron. A positive imbalance makes Vzz more positive, but uneven p orbitals, which aren't counted, often outweigh it.", "The remaining notes are on the crystal's structure and ground state.", "The crystal's relaxation began in space group P-31c with 18 atoms in the primitive cell, and didn't keep that symmetry.", "The magnetic order is undecided, since the lowest states are too close to rank with confidence.", "The gap depends on the order: in r²SCAN+U and on the same k-points, another state, with opposed spins and no net moment, has a gap that is 0.09 eV wider.", "The electrons with a U may settle in several states, and this is the lowest that a search found in this cell."]}, "run_times": {"this_property": ["r²SCAN+U single point with electric field gradients (18 atoms, 160 k-points, spin-polarised): 41 s on 16 vCPUs (Intel Xeon).", "r²SCAN+U single point (18 atoms, 160 k-points, spin-polarised): 28 s on 16 vCPUs (Intel Xeon).", "Together these used 18 vCPU-minutes."]}}